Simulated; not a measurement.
{"formula": "TaV2", "space_group": "Fd-3m", "property": "the thermal expansion, the Grüneisen parameter, and the volume and bulk modulus when warm", "method": {"name": "quasi-harmonic phonons, starting from the crystal as relaxed in r²SCAN", "program": "The DFT code; the learned potential PET-OMAD; the learned potential PET-MAD; the learned potential PET-OMat", "settings": {"functional": "PBEsol", "axes": false}, "run_in": "PBEsol", "by_quantity": ["bulk modulus: PBEsol, Reuss's bound at 300 K, on the crystal relaxed again in that", "Grüneisen parameter, linear thermal expansion: PBEsol, quasi-harmonic to first order, at 300 K, on the crystal relaxed again in that", "heat capacity: PBEsol, quasi-harmonic to first order, at constant pressure, with the electrons' part, if any, at 300 K, on the crystal relaxed again in that", "mean linear thermal expansion: PBEsol, quasi-harmonic to first order, on the crystal relaxed again in that"], "in_general": "Phonons at a few wavevectors are calculated with the crystal pulled and pushed, after relaxing it in the chosen functional. Grüneisen's relation gives the expansion, at the volume of 0 K. Further anharmonicity and magnetic disorder are left out. For 50 simple crystals at 300 K, PBEsol and r²SCAN were typically 5–10% off measurement, and one time in ten a quarter off (Adachi, 2009; Corruccini and Gniewek, 1961; others). The DFT code gives the forces and stresses. Our own scripts take the compliance and the phonons by finite differences, and sum over the modes. Learned potentials, on structures that they relaxed, usually guide the choice of wavevectors and swelling.", "caveats": ["Learned potentials only chose its wavevectors and screened its stability.", "This first-order formula was chosen here over the full quasi-harmonic one because it matched measured expansions better, and this crystal may have been among those compared."]}, "structure": {"origin_choice": 2, "cell": {"a": 7.099}, "sites": [["Ta", "8a", 0.125, 0.125, 0.125], ["V", "16d", 0.5, 0.5, 0.5]], "relaxed_in": "r²SCAN", "starting_structure": "a measured one from the Crystallography Open Database"}, "values": {"mean_linear_thermal_expansion_at_300_K_by_PBEsol_in_10⁻⁶/K": 6.7, "mean_linear_thermal_expansion_from_300_to_1000_K_by_PBEsol_in_10⁻⁶/K": 7.3, "mean_Grüneisen_parameter_at_300_K_by_PBEsol": 1.56, "thermal_pressure_coefficient_at_300_K_by_PBEsol_in_MPa/K": 4.21, "Reuss_bulk_modulus_at_300_K_by_PBEsol_in_GPa": "205.6 (and 210.4 at 0 K without vibrations)", "heat_capacity_at_constant_pressure_at_300_K_by_PBEsol_in_J/(K·mol_of_atoms)": 24.1, "volume_at_300_K_with_vibrations_by_PBEsol_in_Å³_per_atom": "14.71 (and 14.60 without them)", "mean_linear_thermal_expansion_at_300_K_in_the_full_quasi-harmonic_approximation_by_PBEsol_in_10⁻⁶/K": 6.9, "share_of_the_positive_part_of_the_expansion_at_300_K_that_modes_with_a_negative_Grüneisen_parameter_cancel_by_PBEsol_in_%": 0}, "notes_on_the_results": {"notes": ["Thermal expansion, quasi-harmonic to first order, in the DFT code with PBEsol, after relaxing the crystal again in that method, to 14.60 Å³ per atom. The calculation is without spin, as the crystal had no moments in r²SCAN. The phonons are frozen waves at 3 special wavevectors, in supercells of up to 24 atoms, with the crystal pulled and pushed by up to 0.8%. The wavevectors were chosen by the learned potentials PET-OMAD and PET-MAD, which give 9.7 and 7.6 × 10⁻⁶/K for the mean coefficient, on structures that the potentials relaxed and DFT didn't. In our tests such a set typically missed a denser one's mean coefficient by 1%, and one time in ten by 4%.", "At 300 K the mean linear coefficient is 6.7 × 10⁻⁶/K. The mean coefficient is 3.9 at 100 K, 6.1 at 200 K, 7.0 at 400 K, 7.2 at 500 K, 7.4 at 700 K, 7.7 at 1000 K and 7.9 at 1300 K, and averages 7.3 from 300 to 1000 K. The modes and the stiffness are kept as at 0 K, so a real crystal's coefficient usually rises further when hot.", "At 300 K the coefficient is the mean Grüneisen parameter, 1.56, times the heat capacity, 2.71 J/(K cm³), over three times the bulk modulus, 208.3 GPa by Reuss's bound, all at the volume that zero-point motion gives at 0 K. The first two multiply to the thermal pressure coefficient, by which the pressure rises at fixed volume: 4.21 MPa/K. The full quasi-harmonic approximation, which lets the crystal soften as it swells and here, as a simplification, takes each frequency as a straight line in the strain, gives 6.9 × 10⁻⁶/K, which is no surer.", "The lowest third of the modes, at 111 cm⁻¹ on average and with 88% of their kinetic energy on Ta, have a Grüneisen parameter of 1.50, and add 2.2 × 10⁻⁶/K to the mean coefficient. For the middle third (197 cm⁻¹, 92% on V) those are 1.45 and 2.0, and for the highest (268 cm⁻¹, 96% on V) 1.76 and 2.3. In our test, a finer set of wavevectors typically moved such a parameter by under 0.1, but by up to 0.4, and a frequency by up to 6%. The electrons add 0.2 × 10⁻⁶/K to the mean coefficient. No mode at these wavevectors has a negative Grüneisen parameter.", "Zero-point motion changes the static crystal's volume by +0.30%, and warming to 300 K by a further +0.40%, which makes 14.71 Å³ per atom. That takes the bulk modulus from the static crystal's 210.4 GPa to 205.6. The heat capacity at 300 K is 23.9 J/(K·mol of atoms) at constant volume, and 24.1 at constant pressure. Of each, 0.8 is the electrons'.", "The calculated modes' frequencies follow, in cm⁻¹ at the volume of 0 K, with each one's Grüneisen parameter under an even pressure in brackets. At q = (1/2, 0, 0), which stands for 25.0% of the zone: 2 × 54 (1.14), 106 (1.73), 137 (1.49), 2 × 143 (1.75), 2 × 176 (1.52), 185 (1.58), 206 (2.17), 214 (1.09), 2 × 220 (1.24), 230 (2.15), 2 × 259 (1.83), 296 (1.68), 355 (1.70). At q = (1/2, 1/2, 0), which stands for 50.0% of the zone: 75 (1.30), 82 (1.18), 117 (1.87), 124 (1.47), 131 (1.41), 137 (1.76), 164 (1.38), 175 (1.57), 200 (1.53), 211 (1.12), 216 (1.32), 216 (1.88), 233 (2.02), 237 (1.69), 247 (1.91), 268 (1.75), 283 (1.52), 348 (1.65). At W, which stands for 25.0% of the zone: 2 × 113 (1.64), 2 × 117 (1.48), 2 × 118 (1.42), 2 × 165 (1.11), 2 × 209 (1.37), 2 × 222 (1.93), 2 × 231 (1.68), 2 × 245 (1.79), 2 × 315 (1.52). Here q is in the reciprocal axes of the conventional cell.", "In DFT the crystal is stable at the wavevectors that were calculated, near the volume that zero-point motion gives it, and hasn't been tested elsewhere. The electrons are smeared by 0.25 eV, which can hide an instability that comes from states near the Fermi level. The crystal is stable throughout the zone in the learned potentials PET-OMAD, PET-MAD and PET-OMat, on structures that the potentials relaxed and DFT didn't. Left out are defects, melting and other changes of phase, and any anharmonicity beyond the modes' shift with strain."], "on_the_method": {"caveats": ["The wavevectors were chosen by the learned potentials PET-OMAD and PET-MAD, which give 9.7 and 7.6 × 10⁻⁶/K for the mean coefficient, on structures that the potentials relaxed and DFT didn't. In our tests such a set typically missed a denser one's mean coefficient by 1%, and one time in ten by 4%.", "For the middle third (197 cm⁻¹, 92% on V) those are 1.45 and 2.0, and for the highest (268 cm⁻¹, 96% on V) 1.76 and 2.3. In our test, a finer set of wavevectors typically moved such a parameter by under 0.1, but by up to 0.4, and a frequency by up to 6%."]}}, "run_times": {"this_calculation": ["PBEsol single point, 8 runs (6 atoms): from 3 s (5×5×5 k-mesh) to 6 s (1,024 k-points) on 4 vCPUs (Intel Xeon), summing to 44 s.", "PBEsol single point, 14 runs (24 atoms): from 17 s (84 k-points) to 41 s (96 k-points) on 16 vCPUs, summing to 6.5 min.", "PBEsol relaxation (6 atoms, 432 k-points, 5 steps): 5 s on 4 vCPUs (Intel Xeon).", "The learned potential PET-OMAD, relaxation, and quasi-harmonic phonons in supercells (6-atom unit cell): 33 s on 4 vCPUs (Intel Xeon).", "The learned potential PET-MAD, relaxation, and quasi-harmonic phonons in supercells (6-atom unit cell): 42 s on 4 vCPUs (Intel Xeon).", "The learned potential PET-OMat, relaxation, and quasi-harmonic phonons in supercells (6-atom unit cell): 33 s on 4 vCPUs (Intel Xeon).", "Together these used 1.9 vCPU-hours."]}}